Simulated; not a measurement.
{"formula": "BiGa2S4", "space_group": "P4/nnc", "property": "point defect", "of": {"defect": "Ga vacancy", "site": ["Ga", "4d", 0.25, 0.75, 0]}, "method": {"name": "r²SCAN supercell at one k-point, searched from several starting structures in PBEsol, corrected for its size, and set against HSE06's band edges", "program": "VASP 6.6.1, with our DFT code for the band edges and the permittivity, and pydefect 0.10.1 for the correction"}, "notes": ["Two or more of the vacancy's holes can bond the anions around it in many ways, and the search began from few of those. In our tests on cations' vacancies a wider one lowered some states by over 1 eV, and changed the stable charges of 25 of 38, mostly by adding a positive one low in the gap. So at the charges that hold that many holes the energy may be too high, and a stable charge or a level may be missing or wrong.", "Only the nearest neighbours are listed, so longer bonds may be left out. In such a compound of Bi, HSE06's gap may be too wide as well as too narrow, and the levels' depths err with it. The edges' error also passes into the formation energies of charged states, and of those with a shallow or localised carrier.", "The remaining notes are on the crystal's structure and ground state.", "Without spin–orbit coupling, the gap in r²SCAN of a compound of Pb, Bi or Po can be far wider than the real one, as it is in PbTe and Bi₂Te₃.", "With spin–orbit coupling a gap in r²SCAN is usually too narrow, so it needn't be nearer the real one than the gap without."], "caution": "Some of these results are doubtful; see the notes after them.", "structure": {"origin_choice": 2, "cell": {"a": 7.594, "c": 12.113}, "sites": [["Bi", "4e", 0.25, 0.25, 0.1201], ["Ga", "4c", 0.25, 0.75, 0.75], ["Ga", "4d", 0.25, 0.75, 0], ["S", "16k", 0.0891, 0.5903, 0.6252]], "relaxed_in": "r²SCAN", "starting_structure": "a calculated one from the Materials Project"}, "values": {"host_band_gap_eV": 3.3, "stable_charges": [3, 1, -1, -3], "further_charges_may_be_stable": true, "transition_levels": [{"charges": "+3/+1", "above_valence_band_eV": 0.54, "below_conduction_band_eV": 2.76}, {"charges": "+1/-1", "above_valence_band_eV": 0.86, "below_conduction_band_eV": 2.44}, {"charges": "-1/-3", "above_valence_band_eV": 1.52, "below_conduction_band_eV": 1.78}], "formation_energy_with_fermi_level_at_valence_band_top_eV": {"+3": 0.49, "+1": 1.56, "-1": 3.28, "-2": 5.15, "-3": 6.32}, "formation_energy_with_fermi_level_in_mid_gap_eV": 1.37, "growth_for_these_energies": {"favours_the_defect": "most", "chemical_potentials_from_elements_at_0_K_eV": {"Ga": -1.68}, "in_equilibrium_with": ["solid Bi₂S₃ from the Materials Project", "solid Ga₂S₃ from the Materials Project"]}, "opposite_growth": {"chemical_potentials_from_elements_at_0_K_eV": {"Ga": -0.6}, "in_equilibrium_with": ["elemental Bi", "solid Ga₂S₃ from the Materials Project"], "adds_to_formation_energy_eV": 1.08}, "capture_of_a_carrier": {"charge_before": -2, "captures": "hole", "zero_phonon_line_eV": 1.87, "relaxation_energy_eV": 1.2, "mean_phonon_energy_meV": 9, "huang_rhys_factor": 140.6, "classical_barrier_to_nonradiative_capture_eV": 0.09, "emission_peak_if_radiative_eV": 0.67, "emission_width_at_300_K_eV": 0.59}}, "ground_state": {"method": "r²SCAN", "program": "our DFT code", "energy_above_hull_meV_per_atom": 0, "magnetic_order": "none"}, "notes_on_the_results": {"notes": ["Charges from +3 to −3 were calculated, in a supercell of 56 atoms whose images lie 10.7 Å apart. There, at one mean-value k-point, away from Γ, VASP relaxed 26 defect structures with PBEsol, and then, with r²SCAN, the best at each charge that the defect held. A relaxation stops, often at its first step in the second functional, once it is predicted to gain under 4 meV more in the first or 8 meV in the second, and that gain is counted. One that runs out of steps may have up to 50 meV left. The size correction (after Kumagai and Oba) uses a static permittivity of 9.1 to 17.3 by axis. Of two sites it is on the one that is lowest at a charge of +1, by 0.41 eV in PBEsol. Its other charges were started only there, and on another site its levels may differ.", "Aligned by the mean electrostatic potential, HSE06's valence-band top lies 0.26 eV below r²SCAN's, and its conduction-band bottom 0.16 eV above r²SCAN's, whose gap is 2.88 eV with the supercell's settings. These values leave out spin–orbit coupling, which narrows the ground state's gap by 0.84 eV. Unless it is said below, a deep level stays put while those edges move, so its depth changes by that edge's shift.", "The level (+3/+1) is where those two charges cross, but the charge +2 may be stable between them, since its electron might trap itself in so polar a crystal, and no distortion that would trap it was calculated. The charge of +1 may not be stable at all, since the state at a charge of +2 may lie lower. The level (+1/−1) takes more than one electron at once (negative U), and there the charge 0 lies 0.15 eV higher with its hole self-trapped (and its self-interaction taken out). The level (−1/−3) takes more than one electron at once (negative U), and there the charge −2 lies 0.35 eV higher.", "At a charge of +1, one Bi atom nearby moves 1.7 Å towards the site, and then has 3 S at 2.56 to 2.75 Å, while 3 other Bi atoms move 1.0 to 1.7 Å towards the site, and 8 atoms have between them formed 4 Bi–S bonds of 2.56 to 3.00 Å. At a charge of +3, one Bi atom nearby moves 1.9 Å, and then has 4 S at 2.55 to 3.09 Å, while 2 other Bi atoms move 1.0 to 1.6 Å, and 8 atoms have between them formed 1 S–S bond of 2.10 Å and 4 Bi–S bonds of 2.55 to 2.90 Å. At a charge of −1, one Bi atom nearby moves 1.8 Å towards the site, and then has 3 S at 2.55 to 2.72 Å, while one other Bi atom moves 1.1 Å towards the site, and 5 atoms have between them formed 3 Bi–S bonds of 2.55 to 3.02 Å. At a charge of −3, its 4 nearest S (at first 2.29 Å away) move about 0.2 Å outwards.", "At a charge of −2 the defect can capture a hole from the valence-band top, which frees 1.87 eV. The atoms then move, by 16.9 amu^½ Å in mass-weighted distance, and give 1.20 eV to phonons, so the emission peaks at 0.67 eV. Of that relaxation, 0.12 eV is the correction for the cell's size, mostly for the ions' polarisation beyond it. The motion and its forces are only those within the cell. By the forces that set off that motion, the phonons' mean energy is 9 meV, and so the Huang–Rhys factor is 141. That makes the band 0.24 eV wide at half its height in the cold, and 0.59 eV at 300 K. The two states' parabolas cross 0.09 eV up, which is the classical barrier to capture without light. Any error in HSE06's gap passes into these energies. This capture is at the level (−1/−2), 1.87 eV above the valence-band top and 1.43 eV below the conduction-band bottom. That isn't among the levels above, since the state at a charge of −2 misses being stable by 0.35 eV where it comes nearest. In that state, with one unpaired electron and 81% of the atoms' spin on one Bi, one Bi atom nearby moves 1.5 Å towards the site, and then has 3 S at 2.51 to 2.75 Å. Stiff modes rule the phonons' mean energy, so the Huang–Rhys factor is a lower bound. The hole is taken from its band's edge, though by this method it first traps itself in this crystal, by perhaps 0.29 eV, which would lower the zero-phonon line by as much. In our tests in GaN, this method's emission peaks were 0.15 to 0.9 eV too low.", "At a charge of +3 at least one starting structure didn't settle, or rearranged the whole cell, and is left out.", "These further numbers aren't settled. A state at a charge of +2 isn't counted, since this method can't put a further, loosely held hole on the same footing as the trapped first one. If it is counted, then by r²SCAN's own states, at +3, +2, +1, 0, −1, −2 and −3, without the trapped one, the metastable (+3/+2) lies 1.16 eV above the valence-band top. A carrier in a wide orbital is counted from its band edge there, and moves with it from r²SCAN to HSE06. The energy of so spread a hole depends on the cell. At its one k-point, the perfect crystal's highest filled level lies 0.07 eV below the valence-band top.", "With the Fermi level at the valence-band top, the formation energy is 2.57 eV at a charge of 0. By these runs that charge is never stable.", "With the Fermi level less than 1.19 eV below the conduction-band bottom its energy is below zero, so it would form until it had pushed the Fermi level back."], "on_the_method": {"known_error": "This sort of defect wasn't checked systematically, but donors' levels deeper than 0.1 eV were 0.4 eV from measured ones on average, and anion vacancies' 0.6 eV; formation energies were 0.5 eV off for Schottky and Frenkel pairs, nearly all in halides, and a like calculation of neutral oxygen vacancies was 0.8 eV off."}}, "run_times": {"this_property": ["Our DFT code, r²SCAN single point (28 atoms, 18 k-points): 13 s on 4 vCPUs (Intel Xeon 6975P-C).", "Our DFT code, HSE06 single point with band energies (28 atoms, 18 k-points, bands at 4 k-points): 2.9 min on 32 vCPUs (AMD EPYC).", "Our DFT code, r²SCAN single point with band energies (28 atoms, 32 k-points, bands at 4 k-points): 20 s on 4 vCPUs (Intel Xeon 6975P-C).", "Our DFT code, r²SCAN DFPT Γ-point phonons, permittivity and Born charges with their ground state (28 atoms, 18 k-points, further k-points of its own for the field's response): 98 s on 16 vCPUs (AMD EPYC).", "pydefect, finite-size charge corrections, 60 runs: 2 to 6 s each on 4 vCPUs, summing to 2.7 min.", "Its runs, timed or not, include those on the perfect crystal, and any on an element, but not those behind its hull of competing phases."]}}